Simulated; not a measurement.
{"formula": "Ca2La3Ir2", "space_group": "C2/m", "property": "Mössbauer parameters", "of": {"nucleus": "193Ir"}, "method": {"name": "r²SCAN", "program": "dft", "known_error": "These runs use's own PAW data, which differ from the ground state's."}, "notes": ["Spin–orbit coupling is left out, which can move the gradients at and beside Ir. In our tests it moved some heavy elements' by next to nothing, and Bi's in Bi₂Se₃ by over half."], "structure": {"cell": {"a": 12.899, "b": 3.983, "c": 9.45, "beta": 118.55}, "sites": [["Ca", "4i", 0.3207, 0, 0.1942], ["La", "2a", 0, 0, 0], ["La", "4i", 0.1178, 0, 0.4295], ["Ir", "4i", 0.3309, 0, 0.748]], "relaxed_in": "r²SCAN", "starting_structure": "a calculated one from the Alexandria database"}, "values": {"sites": {"Ir": {"isomer_shift_mm_per_s": 2.83, "quadrupole_splitting_mm_per_s": -1.71, "Vzz_1e21_V_per_m2": -11.1, "asymmetry": 0.03, "Vzz_axis": "at 50° to its shortest bond (to La)"}}}, "ground_state": {"method": "r²SCAN", "program": "dft", "energy_above_hull_meV_per_atom": 28, "magnetic_order": "none"}, "notes_on_the_results": {"notes": ["The parameters are for atoms at rest. Velocities are for the γ ray of 73 keV. The splitting has the sign of eQVzz, for the ground level's tabulated quadrupole moment Q of +751 mb (Stone, IAEA, INDC(NDS)-0833, 2021).", "By Löwdin's projections in the DFT code, Ir's d orbitals hold 8.16 electrons, and dxy + dx²−y² − (dxz + dyz)/2 − dz² is 0.00, with z along the axis of Vzz. These counts move charge from anions to cations, so they compare only between sites with like neighbours, and to about 0.03 electron. A positive imbalance makes Vzz more positive, but uneven p orbitals, which aren't counted, often outweigh it.", "The isomer shift is against Ir metal, from the density at the nucleus by a straight line that is fitted to the measured shifts of 7 sites. So few sites make the known error itself unsure, and five of them are complex ions, which we calculated in salts of our own choice."]}, "run_times": {"this_property": ["r²SCAN single point with electric field gradients (7 atoms, 2,100 k-points): 85 s on 16 vCPUs (Intel Xeon).", "r²SCAN single point with electric field gradients on a coarser k-mesh as a check (7 atoms, 972 k-points): 52 s on 4 vCPUs (Intel Xeon).", "r²SCAN single point (7 atoms, 432 k-points): 14 s on 16 vCPUs (AMD EPYC).", "Together these used 30 vCPU-minutes."]}}